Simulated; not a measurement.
{"formula": "Au6ZnSn2", "space_group": "Cmmm", "property": "electric field gradients and quadrupole couplings", "method": {"name": "r²SCAN", "program": "dft", "known_error": "These runs use's own PAW data, which differ from the ground state's."}, "notes": ["The gradients are for atoms at rest. Vzz is the tensor's principal value of largest size. A coupling is the size of eQVzz/h, for the isotope's tabulated quadrupole moment Q (Stone, IAEA, INDC(NDS)-0833, 2021). A site's number counts its element's sites in the structure's order.", "Spin–orbit coupling is left out, which can move the gradients at and beside Au and Sn. In our tests it moved some heavy elements' by next to nothing, and Bi's in Bi₂Se₃ by over half."], "caution": "Some of these results are doubtful; see the notes after them.", "structure": {"cell": {"a": 7.313, "b": 13.827, "c": 3.564}, "sites": [["Au", "4g", 0.2079, 0, 0], ["Au", "8q", 0.1953, 0.3463, 0.5], ["Zn", "2c", 0.5, 0, 0.5], ["Sn", "4i", 0, 0.1928, 0]], "relaxed_in": "r²SCAN", "starting_structure": "a calculated one from the Alexandria database"}, "values": {"sites": {"Au1": {"Vzz_1e21_V_per_m2": 10.1, "asymmetry": 0.78, "Vzz_axis": "along a (towards a neighbouring Au)", "isotope": "197Au", "quadrupole_coupling_size_MHz": 134, "highest_NQR_line_MHz": 73.5}, "Au2": {"Vzz_1e21_V_per_m2": -12.5, "asymmetry": 0.87, "Vzz_axis": "along its bonds to Au and Zn", "isotope": "197Au", "quadrupole_coupling_size_MHz": 165, "highest_NQR_line_MHz": 92.2}, "Zn": {"Vzz_1e21_V_per_m2": 7.67, "asymmetry": 0.52, "isotope": "67Zn", "quadrupole_coupling_size_MHz": 22.6, "highest_NQR_line_MHz": 6.48}, "Sn": {"Vzz_1e21_V_per_m2": -6.72, "asymmetry": 0.41}}}, "ground_state": {"method": "r²SCAN", "program": "dft", "energy_above_hull_meV_per_atom": 97, "magnetic_order": "none"}, "notes_on_the_results": {"notes": ["By Löwdin's projections in the DFT code, Au1's d orbitals hold 9.77 electrons, and dxy + dx²−y² − (dxz + dyz)/2 − dz² is −0.02, with z along the axis of Vzz; Au2's d orbitals hold 9.71 electrons, and dxy + dx²−y² − (dxz + dyz)/2 − dz² is +0.02, with z along the axis of Vzz. These counts move charge from anions to cations, so they compare only between sites with like neighbours, and to about 0.03 electron. A positive imbalance makes Vzz more positive, but uneven p orbitals, which aren't counted, often outweigh it.", "The gradient at Au1 and Au2 is less sure than the known error says. Those of linear gold(I) were 11 to 38% too small, and those of square-planar gold(III) up to 1.9 mm/s off, most of all where the measured one is near zero.", "At Zn and Sn, a coarser mesh of k-points may change the gradient by up to a quarter, or by 0.04 × 10²¹ V/m² where it is small.", "Where the asymmetry is near 1, Vzz's sign and axis say little."]}, "run_times": {"this_property": ["r²SCAN single point with electric field gradients (9 atoms, 2,176 k-points): 88 s on 4 vCPUs (Intel Xeon).", "r²SCAN single point with electric field gradients on a coarser k-mesh as a check (9 atoms, 1,080 k-points): 71 s on 4 vCPUs (Intel Xeon).", "r²SCAN single point (9 atoms, 504 k-points): 75 s on 4 vCPUs (Intel Xeon).", "Together these used 16 vCPU-minutes."]}}